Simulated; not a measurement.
{"formula": "Ti2Pt2InSb", "space_group": "I-42d", "property": "spin–orbit splittings at the band edges", "method": {"name": "r²SCAN with spin–orbit coupling", "program": "dft", "known_error": "In our tests on 11 semiconductors with no atom heavier than tellurium, r²SCAN's split-off energies were typically 5% under the measured ones (in Carrier and Wei, arXiv:cond-mat/0403409), while its gaps are usually too narrow, and its spin splittings have had only one test against measurement (Sakano et al., arXiv:1205.3005)."}, "notes": ["The bands, and so the gap, were made self-consistent with spin–orbit coupling, with no atom moved.", "The remaining notes are on the crystal's structure and ground state.", "In an intermetallic compound, boride, carbide or silicide of a transition metal, the gap in r²SCAN can be too wide as well as too narrow.", "With spin–orbit coupling a gap in r²SCAN is usually too narrow, so it needn't be nearer the real one than the gap without."], "structure": {"cell": {"a": 6.185, "c": 12.414}, "sites": [["Ti", "8c", 0, 0, 0.245], ["Pt", "8d", 0.2559, 0.25, 0.125], ["In", "4a", 0, 0, 0], ["Sb", "4b", 0, 0, 0.5]], "relaxed_in": "r²SCAN", "starting_structure": "a calculated one from the Open Quantum Materials Database"}, "values": {"r²SCAN_gap_without_the_coupling_eV": 0.92, "r²SCAN_gap_with_the_coupling_eV": 0.82, "valence_top_at": "Γ", "conduction_bottom_at": "Γ", "valence_spin_splitting_meV": 0, "valence_spin_splitting_coefficient_α_eV_Å": "under 0.05", "conduction_spin_splitting_meV": 0, "conduction_spin_splitting_coefficient_α_eV_Å": "under 0.05"}, "ground_state": {"method": "r²SCAN", "program": "dft", "energy_above_hull_meV_per_atom": 0, "magnetic_order": "none"}, "notes_on_the_results": {"notes": ["Without the coupling, the valence edge at Γ has three levels within 20 meV. With it, the second pair of levels there lies 9.0 meV lower than the first, and the third 391 meV lower. The closest fit to one threefold level has a split-off energy of 387 meV. That doesn't count as a value, since without the coupling another level lies 426 meV lower, and the coupling here may be strong enough to mingle the two.", "Without the coupling, the conduction edge isn't a threefold level that lies clear of the other bands, so it gets no split-off energy.", "Spins at the valence edge: the band's two branches lie within 1 meV of each other. Near Γ they have no splitting that is linear in k, or one with a coefficient under 0.05 eV Å.", "Spins at the conduction edge: the band's two branches lie within 1 meV of each other. Near Γ they have no splitting that is linear in k, or one with a coefficient under 0.05 eV Å. The fit gives about 0.025, which is too small to be resolved here."]}, "run_times": {"this_property": ["r²SCAN+SOC single point with band energies (12 atoms, 75 k-points, with a search for the band edges over many further k-points): 46 s on 16 vCPUs (AMD EPYC)."]}}